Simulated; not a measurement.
{"formula": "TiCrCo2", "space_group": "P4/mmm", "property": "magnetic moments under pressure", "method": {"name": "r²SCAN, from cells of slightly less and more volume with the shape and atoms relaxed, at 0 K", "program": "dft", "known_error": "In our tests of r²SCAN on three strongly magnetic metals, the net moment's fall with pressure was within 12% of the measured one in two of them, but three times too small in YFe₂, and in 29 crystals whose d ln m/d ln V was 1 or more, another meta-GGA found no magnetic order in half, and typically differed by a factor of two in the rest."}, "notes": ["The remaining notes are on the crystal's structure and ground state.", "r²SCAN puts the magnetic metals Cr, Fe and Co too low in energy beside many of their compounds, so one that has been made can seem unstable, most of all where that element is among its competing phases.", "r²SCAN can give a metal moments that are too large, or that the real one lacks, and can choose the wrong order."], "structure": {"cell": {"a": 4.088, "c": 2.97}, "sites": [["Ti", "1a", 0, 0, 0], ["Cr", "1c", 0.5, 0.5, 0], ["Co", "2e", 0, 0.5, 0.5]], "relaxed_in": "r²SCAN", "starting_structure": "a calculated one from the Alexandria database"}, "values": {"log_moment_slope_with_log_volume": 1.03, "hydrostatic_bulk_modulus_GPa": 182}, "ground_state": {"method": "r²SCAN", "program": "dft", "energy_above_hull_meV_per_atom": 5, "magnetic_order": "ferrimagnetic"}, "notes_on_the_results": {"notes": ["With 2% less and more volume (steps of 0.02 in ln V), and the shape and atoms relaxed, in the same magnetic order, the pressure changes by +3.80 and −3.46 GPa, which is a bulk modulus of 182 GPa. Each 1% of volume changes a by 0.35% and c by 0.31%.", "The integral of the spin density's size, which is 1.53 μB per atom, changes by −2.03% when squeezed and by +2.10% when stretched, so d ln m/d ln V is 1.03. The net moment changes by −0.007 and +0.006 μB per formula unit."]}, "run_times": {"this_property": ["r²SCAN relaxation in a fixed cell, 5 runs (4 atoms, 4,312 k-points, spin-polarised, 1 step): 14 to 17 s each on 16 vCPUs (Intel Xeon), summing to 77 s."]}}